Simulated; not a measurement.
{"property": "hyperfine couplings of a paramagnetic defect, as ESR and ENDOR would see them", "host": "hafnon, HfSiO₄", "formula": "HfSiO4", "defect": "F on a site of O next to an interstitial H", "symbol": "F_O–H_i", "charge": -1, "spin_S": "1/2", "method": "Every coupling is calculated by DFT, and not measured, in the plane-wave PAW program VASP 6.6.1 (a patched build), with the tensors as in Szász, Hornos, Marsman and Gali (Phys. Rev. B 88, 075202). Each is under its method's name: the screened hybrid HSE06; DD-PBE0, an unscreened hybrid with a share of 1/ε∞ = 0.269 of exact exchange (with ε∞ from r²SCAN in our DFT code); the meta-GGA r²SCAN; or the GGA PBEsol. With less exact exchange a trapped carrier tends to spread further. The cell has 180 sites, on r²SCAN's lattice from our DFT code, with the Γ point alone, a cutoff of 400 eV and the PAW files F, H, Hf_sv, O and Si_GW. The starting structure and the spin came from an earlier search over sites, shapes and spins, in r²SCAN and HSE06 in our DFT code. HSE06 relaxed it at that spin, aiming at forces under 0.05 eV/Å. Each method was then made self-consistent at that one structure and spin, from HSE06's orbitals. The contact term includes VASP's perturbative term for the core's polarisation at F and O, which VASP finds with a GGA's potential in every method. It leaves out the frozen core's polarisation at Hf and Si. No quadrupole coupling is given for Hf, as the field gradient there depends too much on the PAW file or on spin–orbit coupling. The calculation is scalar-relativistic, with no spin–orbit coupling, and so has no g shift and no orbital term. It has no vibrations either. Nuclear spins, moments and abundances are from EasySpin's table, after Stone (IAEA INDC(NDS)-0658 and 0650).", "lab_check": "Couplings of a host's own d metal, or of a guest like it, with spin in its d shell are hardly checked, and may be as poor as those of other transition metals. For transition-metal guests' own nuclei, the method missed its check against 28 measured couplings: HSE06's median error in a coupling's size was 39%, with 8 within 30%. DD-PBE0's was 39%, r²SCAN's 51% and PBEsol's 48%. Even the 16 d³ and d⁵ ions of V to Fe, which have little orbital moment, were all too small in size in HSE06, by 30 to 57%. The 5 d⁷ and d⁸ ions of Co, Ni and Cu, whose orbital term is left out, were all too large, by 15 to 216%. For nuclei other than transition-metal guests' own, the method passed its check against 73 measured couplings of 45 centres: HSE06's median error in a coupling's size was 7%, with 65 within 30%. DD-PBE0's was 7%, r²SCAN's 10% and PBEsol's 19%. HSE06's median error in 16 measured quadrupole couplings' sizes was 8%, and 58 of 71 centres had the point group of their source's model. Signs weren't checked, and many of the measured values were read from abstracts or from others' tables. Another 8 measured centres have no finished calculation.", "known_error": "In tests in HSE06 on a few centres, the largest coupling of the atom with the most spin changed by up to 7% in a cell twice as large (5 centres, in SiC, AlN, Si₃N₄ and HfO₂), by up to 3% with a higher cutoff and finer grids (9 centres), and by under 1% when relaxed further (10). In the first two of those tests, weaker couplings changed by up to 11% and 6%. All of those were at the Γ point. For five more centres in smaller cells of InGaZnO₄, In₂O₃ and ZnO, three of them at a mean-value point, the higher cutoff and finer grids changed none by over 4%. In narrower gaps the spin reaches further, and the errors are larger: for Se⁺ in Si, in PBEsol, 512 sites on a mesh changed the nearest Si's coupling by about 20%, and a weaker one by over a factor of two. Each PAW file was tested on a few small radicals or free ions, against all-electron X2C in PySCF in the same functional, with the coupling's operator by our own code. Each isotope below has VASP's error in a for the worst test with s-like spin, and for the worst with pure p or d spin, whose a comes from polarisation alone, where there was such a test. Those errors are percentages of the all-electron HSE06 value, and a positive one lies on the side away from zero. With p or d spin, much of r²SCAN's and PBEsol's difference from HSE06 in a is this error in the core's treatment, so b and the atoms' spins compare the functionals more fairly. The field gradients weren't tested in that way. Quadrupole couplings of B, Zn, Ga, Ge and In may be somewhat off. Searching 61 defects again, with three times the random moves, found a lower state at 7 of their 183 stable charges (4%).", "definitions": "Couplings are for H = S·A·I, with the state's whole spin S, and include the sign of the isotope's magnetic moment. The isotropic part a is the contact term. The axial part b is half of the dipolar principal value of largest size, so an axial tensor has a + 2b along its axis and a − b across it. At g = 2, 28.0 MHz splits a line by 1 mT. Vzz is the electric field gradient's principal value of largest size, and η is |Vxx − Vyy|/|Vzz|. In the methods other than HSE06, b and Vzz are from the principal values whose axes lie nearest to HSE06's. An atom's spin is the net spin, in electrons, of all the space that is nearer to it than to any other atom, so a vacancy's is shared among its neighbours. The parts by angular momentum are those within its PAW sphere, which misses much of a diffuse orbital and can take in some of a neighbour's. Places are in Å from the defect's middle. They and the axes are in the Cartesian frame of the primitive cell below. A small v is a vacancy.", "notes": ["In the search this charge was never the lowest, at any Fermi level in the gap, so it would be seen only out of equilibrium, as after light or irradiation.", "Spin lies in the d shell of Hf. Except in high-spin d⁵ and octahedral d³, the missing orbital term can change its couplings by up to a factor of three, or even their sign."], "structure_in_HSE06": {"in_words": "One H lies between the sites, with 1 Si at 1.47 Å. One F lies 0.84 Å from a 3-fold site of O, with 1 Si at 1.98 Å, 1 H at 2.03 Å, 2 Hf at 2.25 to 2.26 Å and 3 O at 2.35 to 2.48 Å. Those two atoms are 2.03 Å apart.", "atoms_as_element_x_y_z_spin": ["H -0.01 -0.92 0.44 0.08", "F 0.01 0.92 -0.44 0.03", "Si -1.11 -0.05 0.88 0.02", "O -1.49 -1.14 2.10 0.01", "Hf -1.17 0.16 -2.19 0.03", "Hf 2.12 0.14 -0.68 0.60", "O 0.04 -3.22 0.44 0.00", "O 2.17 -1.13 1.28 0.01", "O -1.31 2.26 -1.84 0.00", "O -2.29 0.06 -0.27 0.00", "O 0.88 0.10 -2.60 0.02", "O 2.15 2.26 -1.07 0.03", "O -1.11 1.24 1.91 0.00", "O 0.03 3.43 0.40 0.00", "O -1.13 -1.95 -1.74 0.01", "O 2.11 1.32 1.26 0.00", "Si -1.16 -3.16 -0.66 0.00", "Si -1.19 3.40 -0.68 0.00", "O 2.17 -2.03 -1.06 0.04"]}, "spin_on_all_atoms_by_element": {"HSE06": {"F": 0.03, "H": 0.08, "Hf": 0.65, "O": 0.2, "Si": 0.04}, "DD-PBE0": {"F": 0.03, "H": 0.08, "Hf": 0.65, "O": 0.2, "Si": 0.04}, "r²SCAN": {"F": 0.03, "H": 0.07, "Hf": 0.64, "O": 0.21, "Si": 0.05}, "PBEsol": {"F": 0.03, "H": 0.07, "Hf": 0.61, "O": 0.23, "Si": 0.06}}, "isotopes": {"¹⁹F": {"I": "1/2", "γ/2π_MHz/T": 40.078, "natural_abundance_percent": 100.0, "tests_on_radicals": {"with s-like spin": {"all_electron_a_in_HSE06_MHz": 999, "VASP's_error_percent": {"HSE06": -1, "r²SCAN": 7, "PBEsol": 0}}, "with pure p spin": {"all_electron_a_in_HSE06_MHz": 153, "VASP's_error_percent": {"HSE06": 32, "r²SCAN": 205, "PBEsol": 59}}, "VASP's_error_in_b_in_HSE06_percent": 1}}, "¹H": {"I": "1/2", "γ/2π_MHz/T": 42.577, "natural_abundance_percent": 99.9885, "tests_on_radicals": {"with s-like spin": {"all_electron_a_in_HSE06_MHz": 1440, "VASP's_error_percent": {"HSE06": 0, "r²SCAN": 1, "PBEsol": 0}}}}, "²⁹Si": {"I": "1/2", "γ/2π_MHz/T": -8.465, "natural_abundance_percent": 4.6832, "tests_on_radicals": {"with s-like spin": {"all_electron_a_in_HSE06_MHz": -416, "VASP's_error_percent": {"HSE06": 1, "r²SCAN": -5, "PBEsol": 2}}, "with pure p spin": {"all_electron_a_in_HSE06_MHz": -145, "VASP's_error_percent": {"HSE06": 3, "r²SCAN": -15, "PBEsol": 8}}, "VASP's_error_in_b_in_HSE06_percent": -1}}, "¹⁷⁷Hf": {"I": "7/2", "γ/2π_MHz/T": 1.728, "Q_barn": 3.37, "natural_abundance_percent": 18.6, "tests_on_radicals": {"with pure d spin": "none", "with s-like spin": {"all_electron_a_in_HSE06_MHz": 511, "VASP's_error_percent": {"HSE06": 10, "r²SCAN": 10, "PBEsol": 12}}, "VASP's_error_in_b_in_HSE06_percent": -7}}, "¹⁷O": {"I": "5/2", "γ/2π_MHz/T": -5.774, "Q_barn": -0.0256, "natural_abundance_percent": 0.038, "tests_on_radicals": {"with s-like spin": {"all_electron_a_in_HSE06_MHz": -275, "VASP's_error_percent": {"HSE06": 3, "r²SCAN": 15, "PBEsol": 6}}, "with pure p spin": {"all_electron_a_in_HSE06_MHz": -58.8, "VASP's_error_percent": {"HSE06": 5, "r²SCAN": 69, "PBEsol": 19}}, "VASP's_error_in_b_in_HSE06_percent": 2}}}, "about_the_shells": "No symmetry was imposed on the runs. The approximate point group has those of the crystal's operations that keep the nearby atoms within 0.07 Å (0.2 Å in a flexible network, if its bonds match), and the main spins and their couplings within 15%, in HSE06 or on a mesh if one was run. Spins and tensors are averaged over it, since the supercell and its k-point often have less symmetry than the defect. Where they split like nuclei by more than that, the group found is too low. A shell is the nuclei of one element that lie about as far from the defect's middle and whose principal values match within about 5% of the largest, by symmetry or by chance. Its values are their mean, and its place, neighbours and axis are those of one of them. Only the defect's own atoms, those with the most spin and the most strongly coupled are given, and none that lies nearly as close to the defect's image in the next cell. The values are for one frozen structure, whose spin can be gathered on fewer atoms than ESR finds. A real centre that hops or tunnels between like distortions shows their average, and one on another of the host's sites may differ.", "approximate_point_group": "C1", "shells": [{"nucleus": "¹⁹F", "count": 1, "role": "the defect's own", "place_Å": "0.01 0.92 -0.44", "from_the_nearest_atom_with_the_most_spin_Å": 2.26, "neighbours": "1 Si at 1.98 Å, 1 H at 2.03 Å and 2 Hf at 2.25 to 2.26 Å", "spin_on_each_atom": {"HSE06": 0.028, "DD-PBE0": 0.028, "r²SCAN": 0.029, "PBEsol": 0.029}, "spin_in_its_sphere_in_HSE06": {"p": 0.002}, "isotropic_a_MHz": {"HSE06": 3.38, "DD-PBE0": 3.6, "r²SCAN": 20.4, "PBEsol": 6.44}, "core's_part_of_a_in_HSE06_MHz": -4.91, "axial_b_MHz": {"HSE06": 18.6, "DD-PBE0": 18.2, "r²SCAN": 21.8, "PBEsol": 21.7}, "principal_values_in_HSE06_MHz": [40.7, -19.9, -10.6], "axis_of_b_in_HSE06": "0.11 0.93 0.36"}, {"nucleus": "¹H", "count": 1, "role": "the defect's own", "place_Å": "-0.01 -0.92 0.44", "from_the_nearest_atom_with_the_most_spin_Å": 2.63, "neighbours": "1 Si at 1.47 Å", "spin_on_each_atom": {"HSE06": 0.077, "DD-PBE0": 0.077, "r²SCAN": 0.072, "PBEsol": 0.068}, "spin_in_its_sphere_in_HSE06": {"s": -0.004, "p": 0.003}, "isotropic_a_MHz": {"HSE06": -15.3, "DD-PBE0": -15.3, "r²SCAN": -15.0, "PBEsol": -10.5}, "axial_b_MHz": {"HSE06": 8.03, "DD-PBE0": 8.11, "r²SCAN": 7.33, "PBEsol": 5.8}, "principal_values_in_HSE06_MHz": [-24.3, -22.4, 0.73], "axis_of_b_in_HSE06": "0.79 0.11 -0.60"}, {"nucleus": "²⁹Si", "count": 1, "place_Å": "-1.11 -0.05 0.88", "from_the_nearest_atom_with_the_most_spin_Å": 3.59, "neighbours": "1 H at 1.47 Å, 3 O at 1.65 to 1.67 Å and 1 F at 1.98 Å", "spin_on_each_atom": {"HSE06": 0.019, "DD-PBE0": 0.019, "r²SCAN": 0.021, "PBEsol": 0.022}, "spin_in_its_sphere_in_HSE06": {"s": 0.013, "p": 0.008}, "isotropic_a_MHz": {"HSE06": -124, "DD-PBE0": -121, "r²SCAN": -132, "PBEsol": -133}, "axial_b_MHz": {"HSE06": -3.01, "DD-PBE0": -3.04, "r²SCAN": -3.17, "PBEsol": -2.99}, "principal_values_in_HSE06_MHz": [-130, -121, -121], "axis_of_b_in_HSE06": "0.88 -0.31 -0.37"}, {"nucleus": "¹⁷⁷Hf", "count": 1, "role": "the one with the most spin in HSE06", "place_Å": "2.12 0.14 -0.68", "neighbours": "7 O at 2.16 to 2.34 Å and 1 F at 2.26 Å", "spin_on_each_atom": {"HSE06": 0.599, "DD-PBE0": 0.609, "r²SCAN": 0.533, "PBEsol": 0.423}, "spin_in_its_sphere_in_HSE06": {"s": 0.004, "p": 0.004, "d": 0.573}, "isotropic_a_MHz": {"HSE06": -32.1, "DD-PBE0": -35.0, "r²SCAN": -16.4}, "axial_b_MHz": {"HSE06": -14.8, "DD-PBE0": -15.2, "r²SCAN": -10.6, "PBEsol": -11.2}, "principal_values_in_HSE06_MHz": [-61.7, -26.9, -7.63], "axis_of_b_in_HSE06": "-0.01 0.24 0.97"}, {"nucleus": "¹⁷O", "count": 1, "place_Å": "-1.49 -1.14 2.10", "from_the_nearest_atom_with_the_most_spin_Å": 4.73, "neighbours": "1 Si at 1.67 Å and 2 Hf at 2.09 to 2.14 Å", "spin_on_each_atom": {"HSE06": 0.006, "DD-PBE0": 0.005, "r²SCAN": 0.006, "PBEsol": 0.006}, "spin_in_its_sphere_in_HSE06": {"s": 0.001, "p": 0.003}, "isotropic_a_MHz": {"HSE06": -8.57, "DD-PBE0": -8.41, "r²SCAN": -9.15, "PBEsol": -7.62}, "core's_part_of_a_in_HSE06_MHz": 0.5, "axial_b_MHz": {"HSE06": -0.93, "DD-PBE0": -0.94, "r²SCAN": -0.98, "PBEsol": -0.86}, "principal_values_in_HSE06_MHz": [-10.4, -7.69, -7.59], "axis_of_b_in_HSE06": "-0.58 -0.26 0.77", "quadrupole_coupling_eQVzz/h_MHz": {"HSE06": 2.59, "DD-PBE0": 2.59, "r²SCAN": 2.38, "PBEsol": 2.29}, "η_in_HSE06": 0.58}, {"nucleus": "¹⁷O", "count": 1, "place_Å": "-2.29 0.06 -0.27", "from_the_nearest_atom_with_the_most_spin_Å": 4.43, "neighbours": "1 Si at 1.65 Å and 2 Hf at 2.16 to 2.22 Å", "spin_on_each_atom": {"HSE06": 0.002, "DD-PBE0": 0.002, "r²SCAN": 0.002, "PBEsol": 0.002}, "spin_in_its_sphere_in_HSE06": {"s": 0.001}, "isotropic_a_MHz": {"HSE06": -9.32, "DD-PBE0": -9.02, "r²SCAN": -8.71, "PBEsol": -7.11}, "core's_part_of_a_in_HSE06_MHz": -0.11, "axial_b_MHz": {"HSE06": -0.36, "DD-PBE0": -0.38, "r²SCAN": -0.29, "PBEsol": -0.21}, "principal_values_in_HSE06_MHz": [-10.1, -9.03, -8.89], "axis_of_b_in_HSE06": "0.99 -0.12 -0.08", "quadrupole_coupling_eQVzz/h_MHz": {"HSE06": 3.35, "DD-PBE0": 3.34, "r²SCAN": 3.11, "PBEsol": 3.03}, "η_in_HSE06": 0.92}, {"nucleus": "²⁹Si", "count": 1, "place_Å": "2.12 0.10 -3.66", "from_the_nearest_atom_with_the_most_spin_Å": 2.98, "neighbours": "4 O at 1.62 to 1.63 Å", "spin_on_each_atom": {"HSE06": 0.002, "DD-PBE0": 0.002, "r²SCAN": 0.003, "PBEsol": 0.004}, "spin_in_its_sphere_in_HSE06": {"s": 0.001, "d": 0.001}, "isotropic_a_MHz": {"HSE06": -8.52, "DD-PBE0": -8.26, "r²SCAN": -8.94, "PBEsol": -9.98}, "axial_b_MHz": {"HSE06": -0.36, "DD-PBE0": -0.37, "r²SCAN": -0.28, "PBEsol": -0.22}, "principal_values_in_HSE06_MHz": [-9.24, -8.26, -8.08], "axis_of_b_in_HSE06": "-0.11 0.09 0.99"}, {"nucleus": "¹⁷O", "count": 1, "place_Å": "2.17 -2.03 -1.06", "from_the_nearest_atom_with_the_most_spin_Å": 2.2, "neighbours": "1 Si at 1.61 Å and 2 Hf at 2.20 Å", "spin_on_each_atom": {"HSE06": 0.042, "DD-PBE0": 0.042, "r²SCAN": 0.036, "PBEsol": 0.032}, "spin_in_its_sphere_in_HSE06": {"p": 0.002}, "isotropic_a_MHz": {"HSE06": 1.96, "DD-PBE0": 1.81, "r²SCAN": -3.22, "PBEsol": 1.49}, "core's_part_of_a_in_HSE06_MHz": 0.67, "axial_b_MHz": {"HSE06": -1.96, "DD-PBE0": -2.05, "r²SCAN": -1.58, "PBEsol": -1.16}, "principal_values_in_HSE06_MHz": [4.08, 3.75, -1.96], "axis_of_b_in_HSE06": "0.99 -0.02 -0.14", "quadrupole_coupling_eQVzz/h_MHz": {"HSE06": 2.78, "DD-PBE0": 2.78, "r²SCAN": 2.53, "PBEsol": 2.49}, "η_in_HSE06": 0.95}], "agreement_between_methods": {"about": "Each is against HSE06. The overlap is 1 − Σ|s − s′|/Σ(|s| + |s′|) over all atoms, and is 1 where their spins are the same. The counts and the mean are over the shells above that have a principal value of 5 MHz or more in HSE06, and the mean is of the changes' sizes, in the principal value whose axis lies nearest to that of HSE06's largest. DD-PBE0 has nearly HSE06's share of exact exchange in this host, so their agreement is little test.", "DD-PBE0": {"overlap_of_the_atoms'_spins": 0.99, "shells_with_the_same_sign_of_a": "7 of 7", "same_strongest_shell": true, "mean_change_in_the_largest_principal_value_percent": 2}, "r²SCAN": {"overlap_of_the_atoms'_spins": 0.91, "shells_with_the_same_sign_of_a": "7 of 7", "same_strongest_shell": true, "mean_change_in_the_largest_principal_value_percent": 18}, "PBEsol": {"overlap_of_the_atoms'_spins": 0.78, "shells_with_the_same_sign_of_a": "6 of 7", "same_strongest_shell": true, "mean_change_in_the_largest_principal_value_percent": 25}}, "host_crystal": {"space_group": "I4_1/amd", "primitive_cell_Å": ["3.2906 3.2906 2.9854", "-3.2906 -3.2906 2.9854", "3.2906 -3.2906 -2.9854"], "supercell_matrix": [[3, 1, 1], [-1, 0, 2], [-2, -3, -2]], "nearest_image_Å": 13.7}, "run_times": ["a rough start in PBEsol or PBEsol+U, an HSE06 relaxation, and the couplings in HSE06 and then in the three other methods, in VASP (181 atoms): 9,900 s on 16 vCPUs (AMD EPYC)."]}